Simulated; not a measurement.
{"guest": "Nb", "face": "C54-TiSi₂(131)", "about": "Nb in place of Si, from the face inwards. That bears on whether it gathers at the face of a growing film of TiSi2, or is buried in it. The face was cut from the crystal with a = 4.81, b = 8.27, c = 8.54 Å, with Si and Ti outermost.", "method": "Plane-wave PAW DFT in VASP 6.6.1, with its usual datasets at 450 eV. rev-vdW-DF2 made the structures, from the proposals of the learned potential PET-MAD. RPBE, BEEF-vdW and r²SCAN+rVV10 are single points on those, with all lengths scaled to each one's own lattice. The face is an ideal one, in a small cell with no other defect, and energies are electronic unless they say otherwise. The slab is Ti20Si40, 9.8 Å thick with its lowest 18 atoms held, in a cell of 0.74 nm² by 23.3 Å. Its k-mesh is 3×2 shifted for structures and 4×4 shifted for energies, which are extrapolated from a Gaussian smearing of 0.2 eV, and have a dipole correction. The slab's runs have no spin, and each state was tested for a magnet from one start in rev-vdW-DF2. Against rev-vdW-DF2's, lengths are +0.7% in RPBE, -0.1% in BEEF-vdW, -0.4% in r²SCAN+rVV10. The guest is counted from solid Nb, and the atom that it replaces from solid Si, which needn't be in equilibrium with this compound.", "search": "One Si atom was replaced in each of 4 of its planes. At each site, PET-MAD relaxed 32 starts up to 1.5 Å off the site, and DFT the lowest one or two that stayed within 2.4 Å of it and left the other atoms on theirs. Any structure in which whole planes of the film had slid was set aside, even if lower, since these values are for the unfaulted film. The guest may be lower between the atoms, on top of the face, or where a neighbour has filled the site, none of which is sought here, and nor is any barrier.", "known_errors": ["Our check against measurements, mostly quoted ones, had only lone atoms in pure metals, with no halogen and only two on a lattice site. It added the interstitials' zero-point energies. For the deepest H's energy against the enthalpy of solution in the bulk, in 14 cases (H), rev-vdW-DF2 was off by a mean 0.11 eV (24% of their mean size), and by 21% in the changes between them, which met our mark. The first figure is 42% in RPBE, 52% in BEEF-vdW and 23% in r²SCAN+rVV10. For the face's state against the deepest, beside the enthalpy of segregation, in 15 cases (C, S, Si and H), rev-vdW-DF2 was off by a mean 0.29 eV (23% of their mean size), and by 56% in the changes between them, which missed our mark. The first figure is 25% in RPBE, 25% in BEEF-vdW and 30% in r²SCAN+rVV10. Those on a lattice site were off by 0.70 eV (50%) and 0.75 eV (79%), against measurements that we had marked beforehand as weak.", "In random samples, the differences between a case's states and tops moved by a mean 0.01 eV (1% of their mean size) and at most 0.10 eV, in 174 cases, with two more k-points each way in rev-vdW-DF2. Lone atoms' formation energies then moved by a mean 0.01 eV (1% of their mean size) and at most 0.14 eV, in 171 cases. The Bader charges' grid wasn't tested.", "Our DFT code, a second code with its own datasets, differed on the energies between states and tops by a mean 0.02 eV (1% of their mean size) and at most 0.14 eV, in 122 cases, and in r²SCAN+rVV10 by a mean 0.02 eV (1% of their mean size) and at most 0.15 eV, in 122 cases. It didn't repeat the formation energies.", "On lattice sites, a larger slab moved those differences in rev-vdW-DF2 by a mean 0.11 eV (13% of their mean size) and at most 0.53 eV, in 18 cases, and the formation energies by a mean 0.09 eV (5% of their mean size) and at most 0.59 eV, in 20 cases.", "Between the atoms, a larger slab moved those differences in rev-vdW-DF2 by a mean 0.08 eV (4% of their mean size) and at most 0.37 eV, in 9 cases, and the formation energies by a mean 0.05 eV (4% of their mean size) and at most 0.20 eV, in 9 cases.", "With three times the starts, on the same potential, 1 of 119 states and 1 of 15 tops were new or over 0.05 eV lower."], "sites": [{"site_under_the_outermost_atoms_Å": 0.0, "the_guest_lies": "in the site", "formation_energy_eV": {"rev-vdW-DF2": 1.44, "RPBE": 1.36, "BEEF-vdW": 1.41, "r²SCAN+rVV10": 1.45, "range": "0.09 eV, 6% of their mean size", "signs": "agree"}, "energy_over_that_at_4.6_Å_eV": {"rev-vdW-DF2": -0.01, "RPBE": -0.06, "BEEF-vdW": -0.07, "r²SCAN+rVV10": -0.03, "range": "0.06 eV, of values near zero", "signs": "too near zero to tell"}, "in_rev-vdW-DF2": {"move_off_the_site_Å": 0.12, "height_over_the_clean_face's_outermost_atoms_Å": -0.06, "nearest_neighbours_Å": {"Ti": [2.57, 2.59, 2.68, 2.94], "Si": [2.64, 2.67, 2.78, 2.91, 3.11]}, "bader_charge_e": 0.14, "largest_move_of_a_film_atom_Å": 0.14, "it_and_its_neighbours_Å": "Nb 0.00 0.00 -0.06; Ti -1.23 -2.19 -0.63; Ti 0.90 2.36 -0.64; Si 1.49 -2.14 -0.51; Si -2.66 -0.09 0.09; Ti -1.25 0.59 -2.36; Si 1.53 0.56 -2.32; Si -1.77 2.26 -0.50; Ti 2.94 -0.06 -0.05; Si 0.18 -1.49 -2.78"}}, {"site_under_the_outermost_atoms_Å": 0.5, "the_guest_lies": "in the site", "formation_energy_eV": {"rev-vdW-DF2": 0.37, "RPBE": 0.31, "BEEF-vdW": 0.34, "r²SCAN+rVV10": 0.27, "range": "0.10 eV, 31% of their mean size", "signs": "agree"}, "energy_over_that_at_4.6_Å_eV": {"rev-vdW-DF2": -1.07, "RPBE": -1.11, "BEEF-vdW": -1.14, "r²SCAN+rVV10": -1.21, "range": "0.14 eV, 12% of their mean size", "signs": "agree"}, "in_rev-vdW-DF2": {"move_off_the_site_Å": 0.37, "height_over_the_clean_face's_outermost_atoms_Å": -0.43, "nearest_neighbours_Å": {"Si": [2.53, 2.69, 2.71, 2.9, 2.94, 2.98], "Ti": [2.66, 2.73, 2.87, 3.02]}, "bader_charge_e": 0.45, "largest_move_of_a_film_atom_Å": 0.34, "it_and_its_neighbours_Å": "Nb 0.00 0.00 -0.43; Si -0.38 -2.43 0.16; Ti 0.93 -1.61 -2.33; Si -2.67 0.28 -0.49; Si 1.52 2.20 -0.01; Ti -1.30 2.37 -0.03; Ti -1.18 0.83 -2.91; Si -1.73 -1.55 -2.16; Si 1.55 0.81 -2.79; Si 2.12 -2.05 0.03; Ti 3.01 0.18 -0.61"}}, {"site_under_the_outermost_atoms_Å": 2.8, "the_guest_lies": "in the site", "formation_energy_eV": {"rev-vdW-DF2": 1.13, "RPBE": 1.06, "BEEF-vdW": 1.12, "r²SCAN+rVV10": 1.1, "range": "0.07 eV, 6% of their mean size", "signs": "agree"}, "energy_over_that_at_4.6_Å_eV": {"rev-vdW-DF2": -0.32, "RPBE": -0.36, "BEEF-vdW": -0.36, "r²SCAN+rVV10": -0.37, "range": "0.05 eV, 14% of their mean size", "signs": "agree"}, "in_rev-vdW-DF2": {"move_off_the_site_Å": 0.24, "height_over_the_clean_face's_outermost_atoms_Å": -2.97, "nearest_neighbours_Å": {"Si": [2.63, 2.66, 2.71, 2.71, 2.74, 2.99, 3.06, 3.2], "Ti": [2.64, 2.65, 2.7, 2.8, 2.92]}, "bader_charge_e": 0.35, "largest_move_of_a_film_atom_Å": 0.23, "it_and_its_neighbours_Å": "Nb 0.00 0.00 -2.97; Si 1.49 2.04 -2.23; Ti -1.35 2.12 -2.18; Ti 0.83 -1.92 -4.60; Si -0.62 -2.49 -2.27; Ti -1.34 0.57 -5.24; Si -2.70 0.01 -2.85; Si 1.47 0.49 -5.20; Si 1.35 -0.64 -0.68; Ti -1.31 -0.70 -0.59; Ti 2.91 -0.06 -2.84; Si 0.09 2.56 -4.50; Si -1.90 -1.81 -4.53; Si 0.10 1.38 -0.09"}}, {"site_under_the_outermost_atoms_Å": 4.6, "the_guest_lies": "in the site", "formation_energy_eV": {"rev-vdW-DF2": 1.44, "RPBE": 1.42, "BEEF-vdW": 1.48, "r²SCAN+rVV10": 1.48, "range": "0.06 eV, 4% of their mean size", "signs": "agree"}, "in_rev-vdW-DF2": {"move_off_the_site_Å": 0.18, "height_over_the_clean_face's_outermost_atoms_Å": -4.75, "nearest_neighbours_Å": {"Ti": [2.57, 2.58, 2.71, 2.86, 2.9], "Si": [2.65, 2.68, 2.71, 2.74, 2.82, 3.03, 3.04]}, "bader_charge_e": 0.32, "largest_move_of_a_film_atom_Å": 0.11, "it_and_its_neighbours_Å": "Nb 0.00 0.00 -4.75; Ti 0.79 2.42 -5.15; Ti -1.33 -2.17 -5.17; Si 1.47 -2.16 -5.13; Si -0.63 1.76 -2.84; Si 1.43 0.67 -6.96; Ti -1.38 0.64 -7.00; Si -2.73 -0.07 -4.60; Si 1.35 -0.66 -2.37; Ti 2.86 -0.05 -4.59; Ti -1.36 -0.63 -2.28; Si -1.95 2.29 -5.13; Si 0.07 -1.45 -7.43"}}], "run_times": ["rev-vdW-DF2 single points on a crystal at several volumes in VASP, 3 runs (1 to 6 atoms): 382 to 784 s each on 16 vCPUs (AMD EPYC).", "RPBE single points on a crystal at several volumes in VASP, 3 runs (1 to 6 atoms): 23 to 281 s each on 16 vCPUs (AMD EPYC, Intel Xeon).", "BEEF-vdW single points on a crystal at several volumes in VASP, 3 runs (1 to 6 atoms): 380 to 917 s each on 16 vCPUs (AMD EPYC).", "r²SCAN+rVV10 single points on a crystal at several volumes in VASP, 3 runs (1 to 6 atoms): 96 to 1,004 s each on 16 vCPUs (AMD EPYC).", "a search with the learned potential PET-MAD, 5 runs (60 atoms): 39 to 58 s each on 16 vCPUs (AMD EPYC, Intel Xeon).", "rev-vdW-DF2 relaxation of a slab in VASP, with the learned potential PET-MAD choosing the steps, 9 runs (60 atoms): 649 to 1,750 s each on 16 vCPUs (AMD EPYC, Intel Xeon).", "rev-vdW-DF2 single point on a slab in VASP, with Bader's charges by critic2, 5 runs (60 atoms): 447 to 913 s each on 16 vCPUs (AMD EPYC, Intel Xeon).", "RPBE, BEEF-vdW and r²SCAN+rVV10 single points on a slab in VASP, 5 runs (60 atoms): 2,307 to 4,076 s each on 16 vCPUs (AMD EPYC, Intel Xeon).", "rev-vdW-DF2 test for spin in VASP, 5 runs (60 atoms): 1,524 to 1,802 s each on 16 vCPUs (AMD EPYC, Intel Xeon)."]}